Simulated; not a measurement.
{"formula": "Ba2RuPtP", "space_group": "P4/nmm", "property": "plasma frequency and Fermi velocity", "method": {"name": "r²SCAN+rVV10", "program": "The DFT code and BoltzTraP2 26.3.1", "known_error": "In our tests on 28 metals, its plasma frequencies missed the measured ones by 13% in the median and were mostly too high, most of all in the magnets Fe and FeSn, at 1.7 and 2.6 times the measured."}, "notes": ["BoltzTraP2 interpolated the bands from 510 irreducible k-points. The sums over the Fermi surface are at 300 K, without spin–orbit coupling. The plasma frequency is Drude's, unscreened. All electrons are taken to have one mean free path λ, which isn't calculated. Correlations that make electrons heavier are left out."], "values": {"plasma_frequency_eV": 2.34, "rms_fermi_velocity_1e5_m_per_s": 3.74, "resistivity_times_mean_free_path_1e-16_ohm_m2": 36.5, "lowest_plasma_frequency_eV": 1.14, "highest_plasma_frequency_eV": 2.75, "resistivity_times_mean_free_path_along_best_axis_1e-16_ohm_m2": 27.1, "resistivity_times_mean_free_path_along_worst_axis_1e-16_ohm_m2": 119}, "structure": {"origin_choice": 2, "cell": {"a": 4.197, "c": 15.404}, "sites": [["Ba", "2c", 0.25, 0.25, 0.1754], ["Ba", "2c", 0.25, 0.25, 0.5906], ["Ru", "2a", 0.75, 0.25, 0], ["Pt", "2c", 0.25, 0.25, 0.3759], ["P", "2c", 0.25, 0.25, 0.9285]], "relaxed_in": "r²SCAN+rVV10", "starting_structure": "a calculated one from the Alexandria database"}, "ground_state": {"method": "r²SCAN+rVV10", "program": "dft", "energy_above_hull_meV_per_atom": 78, "magnetic_order": "none"}, "notes_on_the_results": {"notes": ["The plasma frequency is 2.75 eV in the ab plane and 1.14 along c, with a root mean square of 2.34. On their own k-mesh, these sums have 0.41 states per eV and atom at the Fermi level.", "The resistivity times λ is 27.1 × 10⁻¹⁶ Ω m² in the ab plane and 119 along c, with a harmonic mean of 36.5."]}, "run_times": {"this_property": ["r²SCAN+rVV10 single point with band energies, 7 runs (10 atoms, 196 k-points): from 6 s (bands at 40 k-points) to 41 s (bands at 320 k-points) on 16 vCPUs, summing to 2.2 min.", "BoltzTraP2, band interpolation and Boltzmann transport, 4 runs (10 atoms, 6 bands): from 3 s (40 irreducible k-points) to 7 s (510 irreducible k-points) on 4 vCPUs (Intel Xeon), summing to 18 s.", "Together these used 37 vCPU-minutes."]}}